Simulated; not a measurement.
{"material": "amorphous SiO₂/largely crystalline HfO₂ with an oxide layer of Ho, at 10.9×10¹⁴ cations/cm²", "family": "thinner and thicker dipole layers between amorphous silica and largely crystalline hafnia", "design": {"dopant": "Ho", "codopant": null, "share": 50, "cations": 12}, "added_cations_1e14_per_cm2": {"Ho": 10.88}, "method": "Learned potentials made this structure. NEP89 quenched the two films, and PET-MAD relaxed them, and then, with every mass set to 25 u, melted the middle of the stack at 5000 K, held it at 3200 K for 4.5 ps, cooled it to 1400 K in 9 ps and then to 100 K, and relaxed it. r²SCAN in our DFT code at 500 eV (PAW, Γ point, dipole correction) then relaxed it for up to 12 steps, towards 0.12 eV/Å. Atoms tagged 0 stayed where the potentials put them, and those tagged 2 moved as one body. The undoped stacks' and crystalline oxides' values were calculated beforehand in our DFT code, with the same PAW files. A threshold shift is the vacuum step of a blank, which is the same stack with a layer of HfO₂, less this stack's. The learned potential is poor for open 4f shells, so it melted Y in place of Ho, and only the DFT relaxation tells the two apart. There Ho is trivalent, with its 4f electrons held in the core, so their levels are left out of the gap. The blank's layer has as many cations as this one. What HSE06 adds to the blank is taken from a blank with eight. No cell was tested for whether bonds still join the silica to the hafnia.", "check_against_measurements": "At this dose the method failed its check. With La, Al and Y, mean shifts from the blank were 0.37 V off, where predicting no shift gives 0.29, though the three came out in the measured order. From the stack with no layer, which wasn't the check's zero, they were 0.20 V off. The measured values were interpolated or scaled from other doses, and the other elements and quantities are unchecked at this one. No measured shift was compared for Ho.", "limits": "There is no silicon channel, gate metal or fixed charge, and the layer was put at the interface by hand. The potentials have no explicit long-range electrostatics. PET-MAD's energies favour large dipoles more than r²SCAN's do, so it probably exaggerates differences between layers. The slab's free faces can set its gap. The melt's height is fixed by an assumed volume for each oxide, which the added thickness mostly repeats.", "note": "This is one small glass. Its step scatters from glass to glass by 0.6 to 1.2 V, depending on the layer, so only the mean of many is a prediction. A state's shares are as our DFT code divides it among the atoms, and another division would give other shares.", "caution": "Some of these results are doubtful; see the notes after them.", "zero_of_the_shifts": "The blank only adds HfO₂ to HfO₂, which should shift nothing, yet its vacuum step lies 0.41 ± 0.05 V from that of the stack with no layer, for an unknown cause. So the zero of these shifts is unsure by about that much, and those from the blank were mostly more negative than the measured ones.", "threshold_shift_of_all_cells_V": {"mean": -0.715, "standard_error": 0.075, "cells": 128, "mean_from_the_stack_with_no_layer": -0.305}, "r2SCAN": {"vacuum_step_hafnia_less_silica_eV": -0.108, "slab_gap_eV": 4.045, "highest_filled_state_shares": {"O": 0.94, "Si": 0.0, "Hf": 0.05, "Ho": 0.0}, "lowest_empty_state_shares": {"O": 0.54, "Si": 0.05, "Hf": 0.22, "Ho": 0.19}, "threshold_shift_V": -0.453, "largest_force_left_eV_per_angstrom": 0.118, "dopants": {"Ho": {"effective_coordination_number": 5.41, "oxygen_bond_angstrom": 2.268, "share_of_its_oxygens_on_Si": 0.43, "share_of_its_oxygens_on_Hf": 0.61}}, "Si_O_Si_bridges": 39, "oxygens_on_one_Si": 18, "O_O_bonds": 0}, "structure_from_the_learned_potentials": {"cell_angstrom": [10.5, 10.5, 31.0], "elements": "O O Si Si Si O O O Si O O Si O O Si O Si O Si Si O O O O O Si O Si O O O O Si O Si Si O O Si O O O O Si O O O O O O Si O O Si O O O O O O Si O Si O Si Si O O O Si Si O O O O O O O Hf O O Hf O Hf O Hf Hf O Hf O Hf Hf O O Hf O O O Hf O O O O O O Hf O O Hf O O Hf O O Hf O Hf O Hf O Hf Hf Hf O Hf O Hf O O O Hf O O O O O O O O O Hf O O Hf O Ho O O O Ho O Ho O O O O Ho O O Ho O Ho Ho Ho O Ho O O Ho O O Ho O Ho", "tags": "111000111001100110111010000111100000001000100111101011110011111010111000221111211121221112211211222122211221112111112111122122111212121122111112111111111111111111111111111111", "positions_angstrom": [[3.502, 10.082, 10.196], [9.336, 0.42, 11.02], [10.151, 8.62, 13.008], [5.177, 0.056, 7.038], [10.236, 8.836, 7.424], [8.065, 0.122, 8.738], [7.398, 3.668, 10.055], [3.884, 10.114, 14.404], [6.93, 7.576, 10.232], [1.141, 4.42, 7.818], [4.697, 5.555, 5.858], [3.545, 3.632, 10.741], [0.205, 1.802, 12.952], [2.021, 5.082, 5.453], [1.091, 3.98, 6.252], [1.145, 6.488, 9.586], [4.152, 6.408, 16.77], [6.965, 6.523, 7.001], [8.919, 9.833, 9.875], [6.19, 4.666, 9.814], [0.418, 4.943, 11.637], [5.476, 10.496, 8.601], [8.098, 6.924, 9.315], [4.266, 1.364, 6.639], [8.49, 2.088, 7.009], [3.159, 6.142, 5.984], [2.283, 10.496, 5.668], [5.144, 9.952, 10.077], [3.967, 4.828, 16.533], [3.475, 2.16, 10.164], [1.308, 4.722, 14.227], [9.384, 10.019, 6.628], [2.674, 8.983, 6.182], [4.204, 9.258, 6.759], [2.622, 1.268, 6.652], [8.585, 3.684, 6.665], [8.774, 4.814, 7.845], [2.877, 6.382, 7.571], [2.586, 0.865, 9.775], [6.706, 0.15, 6.432], [2.934, 7.616, 5.3], [1.292, 8.655, 7.013], [2.677, 0.338, 16.722], [8.154, 0.487, 7.159], [1.854, 2.555, 6.073], [7.926, 8.81, 10.706], [2.966, 4.704, 9.712], [2.088, 6.518, 12.231], [8.211, 6.677, 14.423], [9.471, 7.399, 7.232], [7.747, 3.205, 14.847], [7.084, 4.106, 6.074], [4.4, 5.869, 13.903], [0.253, 0.672, 11.853], [5.525, 8.363, 10.028], [5.117, 3.932, 10.878], [10.009, 3.853, 5.818], [5.543, 4.683, 8.221], [4.83, 1.633, 15.952], [10.17, 7.538, 11.727], [0.742, 6.49, 11.151], [7.426, 2.527, 16.304], [3.494, 0.837, 15.372], [2.164, 1.002, 8.211], [1.672, 4.918, 12.698], [2.068, 5.464, 8.634], [1.269, 0.978, 10.64], [5.954, 0.21, 11.255], [6.556, 4.33, 14.542], [8.352, 6.4, 7.864], [6.032, 5.204, 6.748], [10.206, 9.215, 9.005], [9.413, 3.224, 24.056], [1.907, 10.085, 23.437], [3.051, 1.68, 19.394], [4.938, 9.875, 17.863], [9.155, 1.64, 21.906], [10.218, 0.83, 16.232], [3.349, 8.485, 23.886], [8.696, 7.967, 17.091], [0.941, 9.019, 17.674], [2.92, 8.955, 17.628], [9.991, 8.569, 25.7], [5.918, 3.682, 22.953], [1.937, 1.49, 25.362], [3.118, 1.449, 23.699], [6.317, 6.48, 14.519], [4.984, 5.519, 23.002], [6.526, 1.013, 17.137], [4.166, 3.267, 23.852], [8.724, 1.306, 23.851], [1.633, 9.966, 21.266], [2.742, 9.613, 19.537], [6.848, 4.641, 24.596], [5.965, 10.353, 22.792], [7.781, 2.089, 13.657], [9.804, 6.919, 23.815], [7.25, 7.632, 25.627], [5.975, 6.505, 24.675], [5.484, 2.1, 18.57], [9.918, 10.06, 23.56], [1.542, 3.441, 23.562], [2.018, 8.537, 25.516], [6.653, 1.829, 23.364], [0.382, 6.021, 17.256], [0.664, 6.811, 25.276], [1.761, 6.701, 23.577], [0.284, 8.396, 21.23], [6.722, 7.502, 21.229], [2.639, 5.119, 21.723], [1.93, 4.916, 25.585], [4.676, 0.239, 19.819], [5.552, 5.892, 20.269], [6.368, 0.74, 20.876], [8.363, 0.437, 20.412], [7.979, 7.483, 19.728], [8.757, 5.129, 23.817], [0.82, 3.221, 20.202], [9.442, 3.499, 20.918], [7.649, 9.271, 21.851], [0.852, 6.614, 21.787], [3.061, 5.062, 23.876], [0.549, 3.273, 25.256], [4.049, 0.029, 21.709], [8.42, 8.428, 24.222], [9.933, 1.308, 25.544], [3.609, 6.384, 20.316], [9.98, 5.134, 22.083], [8.244, 2.381, 19.644], [7.417, 10.222, 24.22], [2.745, 3.109, 20.881], [9.954, 5.099, 25.597], [5.465, 8.647, 20.177], [5.434, 8.277, 23.438], [7.49, 6.762, 23.113], [2.91, 7.86, 21.73], [3.979, 6.652, 24.937], [4.345, 10.409, 24.124], [4.836, 3.189, 21.215], [7.553, 4.138, 21.76], [0.879, 4.649, 18.614], [2.069, 1.513, 21.919], [9.511, 4.829, 19.331], [0.725, 10.158, 25.15], [2.676, 2.152, 14.87], [9.195, 9.491, 15.647], [2.865, 3.88, 12.228], [5.626, 8.195, 13.63], [7.014, 10.121, 15.735], [3.457, 7.838, 13.756], [0.287, 7.964, 14.368], [4.384, 3.626, 14.213], [3.248, 7.549, 15.964], [8.797, 9.371, 13.456], [1.274, 3.039, 17.371], [3.784, 7.041, 18.279], [6.797, 2.265, 11.64], [5.739, 6.822, 16.477], [1.378, 6.388, 19.809], [6.129, 10.385, 13.697], [5.214, 2.04, 13.101], [0.436, 2.485, 14.96], [6.725, 8.342, 18.068], [10.051, 7.557, 18.733], [10.493, 0.17, 20.03], [0.826, 0.865, 18.108], [9.21, 3.921, 15.032], [7.674, 10.401, 18.504], [6.41, 3.703, 19.813], [6.287, 6.111, 10.642], [0.746, 9.737, 12.492], [10.056, 6.007, 15.249], [3.068, 4.459, 19.209], [3.538, 2.896, 17.584]]}, "structure_after_r2SCAN": {"cell_angstrom": [10.5, 10.5, 31.0], "elements": "O O Si Si Si O O O Si O O Si O O Si O Si O Si Si O O O O O Si O Si O O O O Si O Si Si O O Si O O O O Si O O O O O O Si O O Si O O O O O O Si O Si O Si Si O O O Si Si O O O O O O O Hf O O Hf O Hf O Hf Hf O Hf O Hf Hf O O Hf O O O Hf O O O O O O Hf O O Hf O O Hf O O Hf O Hf O Hf O Hf Hf Hf O Hf O Hf O O O Hf O O O O O O O O O Hf O O Hf O Ho O O O Ho O Ho O O O O Ho O O Ho O Ho Ho Ho O Ho O O Ho O O Ho O Ho", "tags": "111000111001100110111010000111100000001000100111101011110011111010111000221111211121221112211211222122211221112111112111122122111212121122111112111111111111111111111111111111", "positions_angstrom": [[3.471, 9.951, 10.104], [9.358, 0.344, 10.992], [10.095, 8.387, 12.856], [5.177, 0.056, 7.038], [10.236, 8.836, 7.424], [8.065, 0.122, 8.738], [7.302, 3.553, 10.032], [3.492, 9.836, 13.963], [6.923, 7.507, 10.215], [1.141, 4.42, 7.818], [4.697, 5.555, 5.858], [3.5, 3.537, 10.678], [0.223, 1.52, 12.973], [2.021, 5.082, 5.453], [1.091, 3.98, 6.252], [1.093, 6.454, 9.513], [3.937, 5.986, 16.402], [6.965, 6.523, 7.001], [8.9, 9.796, 9.856], [6.15, 4.616, 9.831], [0.233, 4.718, 11.396], [5.476, 10.496, 8.601], [8.102, 6.837, 9.335], [4.266, 1.364, 6.639], [8.49, 2.088, 7.009], [3.159, 6.142, 5.984], [2.283, 10.496, 5.668], [5.108, 9.818, 10.008], [3.776, 4.404, 16.15], [3.55, 2.068, 10.078], [0.995, 4.457, 14.043], [9.384, 10.019, 6.628], [2.674, 8.983, 6.182], [4.204, 9.258, 6.759], [2.622, 1.268, 6.652], [8.585, 3.684, 6.665], [8.774, 4.814, 7.845], [2.877, 6.382, 7.571], [2.604, 0.79, 9.756], [6.706, 0.15, 6.432], [2.934, 7.616, 5.3], [1.292, 8.655, 7.013], [2.458, -0.077, 16.384], [8.154, 0.487, 7.159], [1.854, 2.555, 6.073], [7.876, 8.779, 10.639], [2.953, 4.65, 9.673], [1.87, 6.256, 12.113], [7.982, 6.318, 13.835], [9.471, 7.399, 7.232], [7.486, 2.953, 14.704], [7.084, 4.106, 6.074], [4.217, 5.621, 13.534], [0.282, 0.46, 11.819], [5.514, 8.244, 9.864], [5.043, 3.927, 10.9], [10.009, 3.853, 5.818], [5.543, 4.683, 8.221], [4.745, 0.997, 15.543], [9.996, 7.337, 11.566], [0.563, 6.291, 11.023], [7.12, 2.247, 16.137], [3.252, 0.483, 15.058], [2.164, 1.002, 8.211], [1.417, 4.652, 12.537], [2.068, 5.464, 8.634], [1.322, 0.901, 10.664], [5.882, 0.011, 11.237], [6.306, 4.065, 14.343], [8.352, 6.4, 7.864], [6.032, 5.204, 6.748], [10.206, 9.215, 9.005], [9.142, 2.526, 23.614], [1.636, 9.387, 22.995], [2.765, 1.146, 18.933], [4.704, 9.326, 17.498], [8.884, 0.946, 21.47], [9.975, 0.573, 16.082], [3.079, 7.787, 23.444], [8.539, 7.384, 16.587], [0.674, 8.621, 17.217], [2.67, 8.507, 17.217], [9.721, 7.87, 25.258], [5.644, 2.981, 22.518], [1.667, 0.792, 24.92], [2.848, 0.75, 23.257], [6.105, 6.248, 14.114], [4.697, 4.817, 22.551], [6.391, 0.572, 16.849], [3.896, 2.569, 23.41], [8.453, 0.608, 23.409], [1.368, 9.27, 20.882], [2.468, 9.072, 19.134], [6.577, 3.943, 24.154], [5.688, 9.662, 22.361], [7.543, 1.839, 13.512], [9.533, 6.22, 23.373], [6.979, 6.934, 25.185], [5.704, 5.807, 24.233], [5.186, 1.54, 18.208], [9.647, 9.362, 23.118], [1.272, 2.742, 23.12], [1.748, 7.838, 25.074], [6.377, 1.129, 22.91], [0.11, 5.565, 16.966], [0.393, 6.113, 24.834], [1.49, 6.002, 23.135], [-0.018, 7.727, 20.806], [6.512, 6.864, 20.744], [2.334, 4.473, 21.295], [1.659, 4.218, 25.143], [4.395, -0.299, 19.412], [5.302, 5.259, 19.816], [6.113, 0.04, 20.429], [8.114, -0.266, 20.008], [7.785, 6.922, 19.243], [8.486, 4.43, 23.375], [0.538, 2.522, 19.723], [9.157, 2.795, 20.475], [7.415, 8.603, 21.425], [0.537, 5.944, 21.39], [2.79, 4.363, 23.434], [0.279, 2.575, 24.814], [3.777, -0.571, 21.299], [8.149, 7.73, 23.78], [9.663, 0.61, 25.102], [3.345, 5.74, 19.888], [9.715, 4.421, 21.643], [7.93, 1.689, 19.221], [7.146, 9.524, 23.778], [2.447, 2.478, 20.483], [9.683, 4.401, 25.155], [5.257, 8.02, 19.752], [5.163, 7.578, 22.996], [7.221, 6.08, 22.653], [2.602, 7.252, 21.302], [3.709, 5.954, 24.495], [4.074, 9.711, 23.682], [4.565, 2.531, 20.753], [7.279, 3.454, 21.329], [0.535, 4.139, 18.258], [1.781, 0.844, 21.46], [9.158, 4.103, 18.912], [0.455, 9.46, 24.708], [2.568, 1.941, 14.809], [9.081, 9.208, 15.472], [2.658, 3.657, 12.09], [5.377, 8.012, 13.382], [6.896, 9.741, 15.429], [3.226, 7.592, 13.458], [0.187, 7.646, 14.179], [4.147, 3.445, 13.977], [3.046, 7.142, 15.597], [8.808, 9.201, 13.325], [1.088, 2.607, 17.022], [3.48, 6.527, 17.906], [6.626, 2.099, 11.552], [5.517, 6.427, 16.123], [1.07, 5.797, 19.419], [5.774, 10.249, 13.577], [4.962, 1.865, 12.867], [0.209, 2.293, 14.923], [6.538, 7.834, 17.65], [9.893, 7.171, 18.344], [10.219, -0.528, 19.609], [0.66, 0.46, 17.884], [8.94, 3.663, 14.92], [7.541, 9.776, 18.057], [6.166, 3.123, 19.397], [6.296, 6.052, 10.68], [0.738, 9.45, 12.3], [9.684, 5.805, 15.015], [2.81, 3.91, 18.825], [3.304, 2.452, 17.2]]}, "notes_on_the_results": {"known_limit": "Where our DFT code holds a lanthanide's 4f shell in the core, it uses pslibrary's PAW files with an added f projector. That projector was set by agreement with VASP, so a repeat in VASP isn't wholly independent. "}, "run_times": ["melt and quench of 2 cells with the learned potential PET-MAD, 64 runs (174 atoms): 2,765 to 5,926 s each on 4 vCPUs (AMD EPYC, Intel Xeon).", "r²SCAN relaxation in our DFT code, 128 runs (174 atoms): 174 to 1,104 s each on 16 vCPUs (AMD EPYC, Intel Xeon).", "HSE06 single point in our DFT code, 4 runs (174 atoms): 585 to 1,023 s each on 16 vCPUs (AMD EPYC, Intel Xeon)."]}